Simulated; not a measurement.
{"formula": "Y3Zr", "space_group": "P-6m2", "property": "plasma frequency and Fermi velocity", "method": {"name": "r²SCAN", "program": "The DFT code and BoltzTraP2 26.3.1", "known_error": "In our tests on 28 metals, its plasma frequencies missed the measured ones by 13% in the median and were mostly too high, most of all in the magnets Fe and FeSn, at 1.7 and 2.6 times the measured."}, "notes": ["BoltzTraP2 interpolated the bands from 294 irreducible k-points. The sums over the Fermi surface are at 300 K, without spin–orbit coupling. The plasma frequency is Drude's, unscreened. All electrons are taken to have one mean free path λ, which isn't calculated. Correlations that make electrons heavier are left out.", "These are the figures of the magnetic order that is given, and can change much with that order.", "The remaining notes are on the crystal's structure and ground state.", "r²SCAN can give a metal moments that are too large, or that the real one lacks, and can choose the wrong order."], "values": {"plasma_frequency_eV": 2.52, "rms_fermi_velocity_1e5_m_per_s": 3.1, "resistivity_times_mean_free_path_1e-16_ohm_m2": 25.8, "lowest_plasma_frequency_eV": 1.2, "highest_plasma_frequency_eV": 2.97, "resistivity_times_mean_free_path_along_best_axis_1e-16_ohm_m2": 18.7, "resistivity_times_mean_free_path_along_worst_axis_1e-16_ohm_m2": 108}, "structure": {"cell": {"a": 3.55, "c": 11.203}, "sites": [["Y", "1a", 0, 0, 0], ["Y", "2h", "1/3", "2/3", 0.2667], ["Zr", "1b", 0, 0, 0.5]], "relaxed_in": "r²SCAN", "starting_structure": "a calculated one from the Alexandria database"}, "ground_state": {"method": "r²SCAN", "program": "dft", "energy_above_hull_meV_per_atom": 78, "magnetic_order": "antiferromagnetic"}, "notes_on_the_results": {"notes": ["The plasma frequency is 2.97 eV in the ab plane and 1.20 along c, with a root mean square of 2.52. On their own k-mesh, these sums have 0.78 states per eV and atom at the Fermi level.", "The resistivity times λ is 18.7 × 10⁻¹⁶ Ω m² in the ab plane and 108 along c, with a harmonic mean of 25.8."]}, "run_times": {"this_property": ["r²SCAN single point with band energies, 5 runs (8 atoms, 1,083 k-points, spin-polarised): from 34 s (bands at 48 k-points) to 64 s (bands at 320 k-points) on 16 vCPUs (AMD EPYC), summing to 3.9 min.", "BoltzTraP2, band interpolation and Boltzmann transport, 3 runs (8 atoms, 18 bands): from 6 s (48 irreducible k-points) to 8 s (294 irreducible k-points) on 4 vCPUs (AMD EPYC), summing to 21 s.", "Together these used 64 vCPU-minutes."]}}